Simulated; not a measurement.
{"formula": "Sr4Sn3O10", "space_group": "I4/mmm", "property": "barrier to an ion's migration", "of": {"ion": "Sr", "charge": 2, "mechanism": "vacancy", "path": "the easiest"}, "method": {"name": "a search for hops in the learned potential PET-MAD, which gave no path to be calculated in r²SCAN", "program": "UPET 0.3.1 and ASE 3.30", "known_error": "For doubly charged ions in crystals without moments we have compared only four barriers with measurements, which plain r²SCAN missed by 0.1 to 0.3 eV, three of them too low."}, "notes": ["Within one search, any second potential only recalculates the energies, with no atom moved, and its figures aren't given here.", "The values leave out spin–orbit coupling.", "The remaining notes are on the crystal's structure and ground state.", "The gap in r²SCAN is typically 20 to 30% too narrow, by our tests."], "structure": {"cell": {"a": 4.063, "c": 28.78}, "sites": [["Sr", "4e", 0, 0, 0.2963], ["Sr", "4e", 0, 0, 0.4304], ["Sn", "2a", 0, 0, 0], ["Sn", "4e", 0, 0, 0.1416], ["O", "4c", 0, 0.5, 0], ["O", "4e", 0, 0, 0.0706], ["O", "4e", 0, 0, 0.2126], ["O", "8g", 0, 0.5, 0.14]], "relaxed_in": "r²SCAN", "starting_structure": "a calculated one from the Open Quantum Materials Database"}, "values": {"barrier_eV": null}, "ground_state": {"method": "r²SCAN", "program": "dft", "energy_above_hull_meV_per_atom": 20, "magnetic_order": "none"}, "notes_on_the_results": {"notes": ["No barrier is given, since the perfect crystal is unstable in the learned potential PET-MAD: relaxed from small random shifts, its atoms end up to 0.4 Å from their sites, and its energy falls by 11 meV per atom, which is too far for the search to follow hops between those sites. That rests on structures that the potential relaxed and DFT didn't."]}, "run_times": {"this_property": ["The learned potential PET-MAD, relaxations and nudged elastic bands for a vacancy's hops, unfinished (67 atoms): 28 s on 16 vCPUs (Intel Xeon)."]}}